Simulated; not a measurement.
{"case": "Cl as an interstitial at the interface of Si on Si₀.₇₅Ge₀.₂₅(001)", "method": "The results below are calculated by density functional theory, and not measured. Each follows the name of its functional. The learned potential PET-MAD relaxed 202 starting structures. From its lowest, the roomiest holes and displacements of the best, r²SCAN in our DFT code (PAW, 500 eV, Gaussian smearing of 0.1 eV) relaxed 46 to 0.02 eV/Å on a shifted 3×3 k-mesh, and gave the listed sites' values on 7×7. The cell keeps the clean superlattice's size. HSE06, also in our DFT code, ran on the whole cell at r²SCAN's structures. Its value is its difference from r²SCAN on 3×3, added to r²SCAN's. Taking that on 2×2 instead moves the energies and shifts that are given by up to 0.01 eV. Band edges are the bulk crystal's in the same functional, placed in the cell by the potential at its atoms. For the lower density, only each region's lowest site, and any undistorted rival of a distorted one, were relaxed again by r²SCAN in a wider cell, with spin where they had it and values on 4×4. The meshes leave a change of under about 0.03 eV between the densities unresolved. A site has spin only where a moment is given. Nothing has spin–orbit coupling.", "check_against_measurements": "Eight partition energies, of B, P and As between Si or Ge and SiGe and of Be and Zn at junctions on GaAs and InP, were compared with values worked out from measured concentrations, after scaling to the measured alloy where that differed. r²SCAN had the preferred side right in all eight and missed them by 0.05 eV (root mean square), and HSE06 by 0.07 eV, against 0.12 eV for guessing no preference. Arsenic was tested only against Ge, and the values on Si are means over two ordered alloys, of which that with 25% Ge gave P no preference. No measurement tested the segregation energies to the interface itself, the shifts, the offsets, any interstitial, any other dopant or host, or any other sort of junction.", "numerical_checks": "In 13 cases at such junctions, r²SCAN single points in VASP came within 0.02 eV of our DFT code's for one segregation energy each and any shift, and a finer k-mesh moved those by up to 0.02 eV. A longer search found no lower site for that energy. In eight more, with Li, Na, Cu, Br, Tl, Pb, Sc and Cd, r²SCAN in VASP came within 0.03 eV.", "limits": "This is one ordered interface at 0 K, with one dopant atom in each cell. It has no steps, dislocations, vacancies, clusters or second phases, which can dominate a real sample, and nothing tests whether so much of the dopant would dissolve.", "interface": "Calculated figures here are r²SCAN's, unless another method is named. The cell is a coherent (001) superlattice of 27 Å of Si₀.₇₅Ge₀.₂₅ and 27 Å of Si, in the diamond structure, at r²SCAN's lattice constant of Si₀.₇₅Ge₀.₂₅ (a = 5.495 Å). The Si is stretched by 0.9% in the plane. The Si₀.₇₅Ge₀.₂₅ is an ordered stand-in for the random alloy, in which every atom has one Ge and three Si neighbours. Its planes come in pairs, alternately of pure Si and half Ge, and it ends at both faces in one plane of pure Si. The atoms and the period were relaxed in r²SCAN from the ideal lattice's sites. No intermixed or stepped interface was tried, and there are no dislocations.", "definitions": "The segregation energy is that of the cell with Cl on the lowest site found at the interface, less that with it on the lowest found in one side's interior, both as an interstitial. It is negative where the dopant prefers the interface, which reaches from about 2.8 Å under the boundary to 2.7 Å over it. The boundary is the height at which Si₀.₇₅Ge₀.₂₅, below, meets Si. The energies in sites count from that lowest site at the interface. Every cell is neutral and has one dopant, so in an interior too the dopants form a sheet. Its carriers can pass to the other side, 1 to 2 nm away, so that reference isn't a bulk crystal's at a set Fermi level. The shift is the rise that the dopant gives to the bands of Si against those of Si₀.₇₅Ge₀.₂₅, from the electrostatic potential at each side's deep atoms, followed along its slope to the boundary. Only one of the cell's two interfaces is doped. An offset is the edge of Si less that of Si₀.₇₅Ge₀.₂₅. Cl was also tried in place of Ge or Si, with DFT only where the potential put that near the lowest. Sites that replace different atoms are compared at the chemical potentials that the crystals Si₃Ge and Si set.", "warnings": ["The alloy is one ordered arrangement. In r²SCAN two such alloys on Si departed from a steady trend with Ge by about 0.1 eV in the conduction offset and 0.06 eV in donors' energies, so smaller values needn't have a random alloy's sign.", "Some of these results are doubtful; see the notes after them."], "dopant_density_in_1e14_per_cm2": 1.66, "segregation_energy_eV": {"from the interior of Si₀.₇₅Ge₀.₂₅": {"r2SCAN": -0.05, "HSE06": -0.05}, "from the interior of Si": {"r2SCAN": -0.03, "HSE06": -0.03}}, "band_offset_shift_eV": {"r2SCAN": null, "HSE06": null}, "lowest_site_at_the_interface": {"relaxed_in": "r2SCAN", "place": "the interface", "sort": "as an interstitial", "height_over_the_boundary_A": 0.6, "neighbours": "2 Si at 2.17 to 2.18 Å", "largest_move_of_another_atom_A": 0.7}, "partition_energy_eV": {"inside Si less inside Si₀.₇₅Ge₀.₂₅": {"r2SCAN": -0.02, "HSE06": -0.02}}, "band_offsets_eV": {"r2SCAN": {"clean": {"valence": -0.06, "conduction": -0.06}}, "HSE06": {"clean": {"valence": -0.09, "conduction": -0.06}}}, "at_a_lower_density_in_r2SCAN": {"dopant_density_in_1e14_per_cm2": 0.83, "segregation_energy_eV": {"from the interior of Si₀.₇₅Ge₀.₂₅": -0.04, "from the interior of Si": -0.06}, "band_offset_shift_eV": null, "neighbours_at_the_interface": "2 Si at 2.16 to 2.17 Å"}, "sites": [{"relaxed_in": "r2SCAN", "place": "the interior of Si₀.₇₅Ge₀.₂₅", "sort": "as an interstitial", "height_over_the_boundary_A": -17.2, "neighbours": "2 Si at 2.17 to 2.18 Å", "largest_move_of_another_atom_A": 0.8, "counts_as_the_interface": false, "energy_eV": {"r2SCAN": 0.05, "HSE06": 0.05}}, {"relaxed_in": "r2SCAN", "place": "the interface", "sort": "as an interstitial", "height_over_the_boundary_A": -0.7, "neighbours": "2 Si at 2.17 to 2.18 Å", "largest_move_of_another_atom_A": 0.7, "counts_as_the_interface": true, "energy_eV": {"r2SCAN": 0.02}, "band_offset_shift_eV": {"r2SCAN": null}}, {"relaxed_in": "r2SCAN", "place": "the interface", "sort": "as an interstitial", "height_over_the_boundary_A": 0.6, "neighbours": "2 Si at 2.17 to 2.18 Å", "largest_move_of_another_atom_A": 0.7, "counts_as_the_interface": true, "energy_eV": {"r2SCAN": 0.0, "HSE06": 0.0}, "band_offset_shift_eV": {"r2SCAN": null, "HSE06": null}}, {"relaxed_in": "r2SCAN", "place": "the interface", "sort": "as an interstitial", "height_over_the_boundary_A": 2.0, "neighbours": "2 Si at 2.17 to 2.18 Å", "largest_move_of_another_atom_A": 0.7, "counts_as_the_interface": true, "energy_eV": {"r2SCAN": 0.01, "HSE06": 0.01}, "band_offset_shift_eV": {"r2SCAN": null, "HSE06": null}}, {"relaxed_in": "r2SCAN", "place": "the interface", "sort": "as an interstitial", "height_over_the_boundary_A": 3.4, "neighbours": "2 Si at 2.18 Å", "largest_move_of_another_atom_A": 0.8, "counts_as_the_interface": true, "energy_eV": {"r2SCAN": 0.02}, "band_offset_shift_eV": {"r2SCAN": null}}, {"relaxed_in": "r2SCAN", "place": "the interior of Si", "sort": "as an interstitial", "height_over_the_boundary_A": 12.9, "neighbours": "2 Si at 2.17 to 2.18 Å", "largest_move_of_another_atom_A": 0.8, "counts_as_the_interface": false, "energy_eV": {"r2SCAN": 0.03, "HSE06": 0.03}}, {"relaxed_in": "r2SCAN", "place": "the interior of Si", "sort": "as an interstitial", "height_over_the_boundary_A": 15.6, "neighbours": "2 Si at 2.17 to 2.18 Å", "largest_move_of_another_atom_A": 0.8, "counts_as_the_interface": false, "energy_eV": {"r2SCAN": 0.03}}], "change_in_an_electrons_potential_energy": {"about": "In r²SCAN, with the dopant on that lowest site: the median over the other atoms in slices of 4 Å, against the deep atoms of Si₀.₇₅Ge₀.₂₅.", "height_over_the_boundary_A": [-25, -22, -19, -14, -10, -6, -2, 2, 6, 10, 14, 18, 22, 26], "eV": [0.05, 0.04, 0.03, 0.0, -0.02, -0.07, -0.17, -0.25, -0.1, 0.0, 0.04, 0.06, 0.06, 0.06]}, "why_null": ["For r²SCAN's shift, HSE06's shift, the lower density's shift and a shift in sites: the doped cell has a partly filled band or bent bands, so that the shift depends on where it's read."], "structures": {"about": "Cartesian positions in Å, both relaxed in r²SCAN. The doped one has the lowest site at the interface, and began from PET-MAD's relaxed structure. Atoms count from 1.", "cell": [[7.7711, 0.0, 0.0], [0.0, 7.7711, 0.0], [0.0, 0.0, 54.504]], "boundary_z": 27.49, "clean": ["Si 3.889 1.916 0.688", "Si 0.004 5.802 0.689", "Si 3.889 5.855 0.688", "Si 0.003 1.969 0.688", "Ge -0.028 0.000 2.053", "Ge 3.858 3.886 2.053", "Si 3.914 0.000 2.068", "Si 0.029 3.886 2.067", "Ge 1.962 0.000 3.456", "Ge 5.848 3.885 3.457", "Si 5.813 0.000 3.469", "Si 1.928 3.885 3.469", "Si 1.944 1.959 4.836", "Si 5.830 5.844 4.836", "Si 1.944 5.811 4.836", "Si 5.830 1.926 4.836", "Si 3.887 1.922 6.182", "Si 0.001 5.807 6.182", "Si 3.887 5.848 6.182", "Si 0.001 1.963 6.182", "Ge -0.022 -0.001 7.554", "Ge 3.863 3.885 7.553", "Si 3.906 0.000 7.556", "Si 0.021 3.885 7.557", "Ge 1.964 0.000 8.957", "Ge 5.849 3.885 8.956", "Si 5.809 -0.001 8.958", "Si 1.924 3.885 8.958", "Si 1.942 1.961 10.330", "Si 5.828 5.847 10.330", "Si 1.942 5.809 10.330", "Si 5.828 1.923 10.330", "Si 3.885 1.923 11.676", "Si -0.001 5.808 11.676", "Si 3.885 5.848 11.676", "Si -0.001 1.962 11.676", "Ge -0.023 -0.001 13.049", "Ge 3.862 3.885 13.049", "Si 3.903 0.000 13.050", "Si 0.018 3.885 13.050", "Ge 1.962 0.001 14.452", "Ge 5.848 3.886 14.452", "Si 5.807 0.000 14.451", "Si 1.921 3.886 14.451", "Si 1.941 1.963 15.825", "Si 5.825 5.848 15.825", "Si 1.940 5.809 15.825", "Si 5.826 1.924 15.824", "Si 3.883 1.924 17.171", "Si -0.003 5.810 17.170", "Si 3.883 5.848 17.171", "Si -0.003 1.963 17.170", "Ge -0.023 0.000 18.544", "Ge 3.862 3.886 18.544", "Si 3.902 0.001 18.543", "Si 0.016 3.886 18.543", "Ge 1.963 0.001 19.948", "Ge 5.847 3.886 19.947", "Si 5.805 0.001 19.944", "Si 1.919 3.886 19.944", "Si 1.940 1.965 21.319", "Si 5.826 5.849 21.319", "Si 1.940 5.808 21.319", "Si 5.825 1.923 21.319", "Si 3.882 1.927 22.665", "Si -0.003 5.813 22.665", "Si 3.882 5.846 22.665", "Si -0.003 1.960 22.665", "Ge -0.020 0.001 24.044", "Ge 3.865 3.887 24.044", "Si 3.900 0.001 24.032", "Si 0.014 3.886 24.032", "Ge 1.969 0.000 25.447", "Ge 5.855 3.885 25.448", "Si 5.799 0.000 25.433", "Si 1.913 3.886 25.433", "Si 1.939 1.969 26.813", "Si 5.825 5.856 26.812", "Si 1.939 5.802 26.813", "Si 5.825 1.916 26.813", "Si 3.882 1.950 28.161", "Si -0.003 5.835 28.162", "Si 3.882 5.821 28.161", "Si -0.003 1.936 28.161", "Si 0.005 0.000 29.520", "Si 3.891 3.885 29.520", "Si 3.876 0.000 29.507", "Si -0.009 3.886 29.508", "Si 1.943 0.000 30.871", "Si 5.829 3.885 30.871", "Si 5.824 0.000 30.859", "Si 1.938 3.885 30.859", "Si 1.941 1.946 32.217", "Si 5.827 5.831 32.217", "Si 1.941 5.825 32.217", "Si 5.827 1.940 32.217", "Si 3.884 1.944 33.569", "Si -0.001 5.829 33.568", "Si 3.884 5.827 33.568", "Si -0.002 1.942 33.569", "Si 0.000 0.000 34.921", "Si 3.885 3.886 34.921", "Si 3.883 0.000 34.919", "Si -0.002 3.886 34.919", "Si 1.942 0.000 36.273", "Si 5.828 3.885 36.273", "Si 5.827 0.000 36.271", "Si 1.941 3.885 36.271", "Si 1.942 1.943 37.624", "Si 5.827 5.829 37.623", "Si 1.942 5.828 37.623", "Si 5.827 1.942 37.623", "Si 3.885 1.943 38.975", "Si -0.001 5.828 38.975", "Si 3.885 5.828 38.975", "Si -0.001 1.943 38.975", "Si 0.000 0.000 40.326", "Si 3.885 3.885 40.327", "Si 3.885 0.000 40.327", "Si -0.001 3.886 40.327", "Si 1.942 0.000 41.678", "Si 5.828 3.886 41.678", "Si 5.828 0.000 41.678", "Si 1.943 3.886 41.678", "Si 1.943 1.943 43.030", "Si 5.828 5.828 43.030", "Si 1.943 5.829 43.030", "Si 5.828 1.943 43.030", "Si 3.886 1.943 44.381", "Si 0.000 5.828 44.381", "Si 3.886 5.829 44.381", "Si 0.000 1.943 44.382", "Si 0.000 0.000 45.732", "Si 3.886 3.886 45.732", "Si 3.886 0.000 45.734", "Si 0.001 3.886 45.734", "Si 1.942 0.001 47.084", "Si 5.828 3.886 47.084", "Si 5.830 0.001 47.085", "Si 1.945 3.886 47.086", "Si 1.944 1.942 48.437", "Si 5.829 5.828 48.436", "Si 1.944 5.830 48.436", "Si 5.829 1.944 48.436", "Si 3.887 1.941 49.788", "Si 0.001 5.826 49.788", "Si 3.887 5.831 49.788", "Si 0.001 1.946 49.788", "Si -0.001 0.001 51.133", "Si 3.885 3.886 51.133", "Si 3.890 0.000 51.146", "Si 0.004 3.886 51.146", "Si 1.938 0.000 52.485", "Si 5.823 3.886 52.485", "Si 5.837 0.000 52.498", "Si 1.952 3.886 52.497", "Si 1.946 1.936 53.843", "Si 5.832 5.821 53.844", "Si 1.946 5.836 53.843", "Si 5.831 1.950 53.844"], "doped": ["Si 3.893 1.960 0.761", "Si 0.007 5.845 0.761", "Si 3.893 5.899 0.761", "Si 0.007 2.013 0.761", "Ge -0.024 0.041 2.120", "Ge 3.862 3.927 2.120", "Si 3.918 0.041 2.135", "Si 0.032 3.926 2.135", "Ge 1.966 0.033 3.518", "Ge 5.852 3.919 3.518", "Si 5.817 0.034 3.531", "Si 1.931 3.919 3.531", "Si 1.948 1.990 4.892", "Si 5.833 5.875 4.892", "Si 1.947 5.843 4.892", "Si 5.833 1.958 4.893", "Si 3.890 1.947 6.233", "Si 0.004 5.832 6.233", "Si 3.890 5.873 6.232", "Si 0.005 1.988 6.233", "Ge -0.019 0.022 7.599", "Ge 3.866 3.908 7.599", "Si 3.910 0.021 7.601", "Si 0.024 3.908 7.603", "Ge 1.967 0.013 8.996", "Ge 5.852 3.900 8.997", "Si 5.812 0.014 8.997", "Si 1.927 3.900 8.999", "Si 1.946 1.972 10.364", "Si 5.830 5.860 10.365", "Si 1.946 5.822 10.366", "Si 5.830 1.935 10.364", "Si 3.888 1.927 11.706", "Si 0.002 5.815 11.706", "Si 3.888 5.854 11.708", "Si 0.002 1.966 11.702", "Ge -0.020 0.004 13.074", "Ge 3.866 3.888 13.072", "Si 3.907 0.003 13.078", "Si 0.021 3.886 13.068", "Ge 1.964 -0.004 14.474", "Ge 5.854 3.878 14.467", "Si 5.811 -0.003 14.474", "Si 1.922 3.878 14.465", "Si 1.941 1.958 15.841", "Si 5.833 5.836 15.834", "Si 1.939 5.797 15.833", "Si 5.831 1.920 15.842", "Si 3.885 1.916 17.179", "Si 0.001 5.791 17.181", "Si 3.885 5.823 17.164", "Si 0.001 1.952 17.188", "Ge -0.020 -0.019 18.547", "Ge 3.862 3.876 18.554", "Si 3.904 -0.027 18.519", "Si 0.019 3.873 18.561", "Ge 1.980 -0.035 19.928", "Ge 5.846 3.867 19.959", "Si 5.793 -0.036 19.922", "Si 1.923 3.868 19.961", "Si 1.958 1.916 21.296", "Si 5.819 5.838 21.324", "Si 1.946 5.798 21.331", "Si 5.805 1.875 21.288", "Si 3.886 1.886 22.665", "Si -0.006 5.806 22.662", "Si 3.886 5.831 22.687", "Si -0.008 1.869 22.582", "Ge -0.034 -0.008 24.080", "Ge 3.873 3.849 24.038", "Si 3.899 -0.016 24.070", "Si 0.013 3.793 23.883", "Ge 1.963 -0.013 25.493", "Ge 5.932 3.782 25.351", "Si 5.788 -0.012 25.500", "Si 1.845 3.774 25.317", "Si 1.947 2.008 26.868", "Si 5.944 5.723 26.710", "Si 1.825 5.651 26.677", "Si 5.827 1.951 26.887", "Si 3.893 2.362 28.248", "Si 0.014 5.846 28.202", "Si 3.889 5.258 27.783", "Si 0.009 1.999 28.228", "Si 0.038 0.058 29.569", "Si 3.890 4.145 29.758", "Si 3.908 0.740 30.053", "Si 0.000 3.947 29.597", "Si 1.877 0.150 31.068", "Si 5.875 4.008 31.008", "Si 5.941 0.126 31.032", "Si 1.902 4.012 31.007", "Si 1.905 2.095 32.401", "Si 5.858 5.950 32.362", "Si 1.933 5.953 32.366", "Si 5.870 2.077 32.380", "Si 3.893 2.052 33.694", "Si 0.008 5.957 33.736", "Si 3.896 5.938 33.696", "Si -0.002 2.099 33.780", "Si 0.005 0.126 35.084", "Si 3.896 3.996 35.051", "Si 3.892 0.109 35.052", "Si 0.004 4.031 35.110", "Si 1.956 0.107 36.414", "Si 5.822 4.002 36.426", "Si 5.827 0.108 36.415", "Si 1.963 3.999 36.419", "Si 1.956 2.050 37.760", "Si 5.825 5.940 37.770", "Si 1.958 5.938 37.766", "Si 5.829 2.050 37.762", "Si 3.892 2.042 39.115", "Si 0.007 5.927 39.105", "Si 3.891 5.933 39.122", "Si 0.007 2.042 39.103", "Si 0.007 0.098 40.452", "Si 3.892 3.983 40.460", "Si 3.892 0.101 40.465", "Si 0.007 3.982 40.452", "Si 1.946 0.091 41.805", "Si 5.836 3.975 41.802", "Si 5.838 0.091 41.804", "Si 1.947 3.975 41.803", "Si 1.947 2.031 43.151", "Si 5.836 5.916 43.149", "Si 1.948 5.916 43.150", "Si 5.837 2.031 43.151", "Si 3.892 2.023 44.495", "Si 0.006 5.908 44.497", "Si 3.892 5.909 44.494", "Si 0.006 2.025 44.499", "Si 0.006 0.078 45.842", "Si 3.892 3.964 45.841", "Si 3.893 0.078 45.842", "Si 0.007 3.964 45.845", "Si 1.949 0.071 47.188", "Si 5.833 3.957 47.188", "Si 5.835 0.071 47.190", "Si 1.951 3.957 47.190", "Si 1.950 2.011 48.535", "Si 5.835 5.896 48.536", "Si 1.950 5.898 48.536", "Si 5.835 2.013 48.535", "Si 3.892 2.002 49.882", "Si 0.007 5.888 49.882", "Si 3.892 5.893 49.882", "Si 0.007 2.007 49.881", "Si 0.004 0.060 51.222", "Si 3.889 3.945 51.222", "Si 3.895 0.060 51.235", "Si 0.009 3.945 51.234", "Si 1.942 0.053 52.568", "Si 5.828 3.938 52.568", "Si 5.842 0.053 52.581", "Si 1.956 3.938 52.581", "Si 1.950 1.986 53.921", "Si 5.836 5.871 53.921", "Si 1.950 5.886 53.922", "Si 5.836 2.000 53.922", "Cl 3.730 -0.377 28.196"]}, "notes_on_the_results": {"warnings": ["A form of the main sites' sort that r²SCAN puts up to 0.2 eV lower was set aside, in which an atom beside Cl bonds to one beside its copy in the next cell. Where such forms were tried in a wider cell of bulk-like Si, they didn't survive."]}, "run_times": ["r²SCAN relaxation in our DFT code, 58 runs (160 to 321 atoms): 93 to 1,273 s each on 16 vCPUs (AMD EPYC).", "search of the dopant's sites with the learned potential PET-MAD (160 atoms): 490 s on 16 vCPUs (AMD EPYC).", "r²SCAN single point in our DFT code, 27 runs (2 to 161 atoms): 8 to 1,020 s each on 16 vCPUs (AMD EPYC, Intel Xeon).", "HSE06 single point in our DFT code, 5 runs (160 to 161 atoms): 128 to 185 s each on 32 vCPUs (AMD EPYC).", "HSE06 single point in our DFT code, 5 runs (160 to 161 atoms): 118 to 141 s each on 16 vCPUs (AMD EPYC).", "r²SCAN single point in our DFT code, 4 runs (320 to 321 atoms): 146 to 357 s each on 32 vCPUs (AMD EPYC).", "r²SCAN band edges of a bulk crystal in our DFT code, 4 runs (2 to 8 atoms): 5 to 10 s each on 16 vCPUs (AMD EPYC).", "HSE06 band edges of a bulk crystal in our DFT code, 2 runs (2 to 8 atoms): 11 to 12 s each on 16 vCPUs (AMD EPYC)."]}